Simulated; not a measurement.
{"property": "core-level binding energies and their shifts (XPS)", "surface": "α-cristobalite SiO₂(101) with 4.9 single silanols per nm²", "species": "What this step leaves on the surface.", "step": "Oxidant's insertion, on α-cristobalite SiO₂(101) with 4.9 single silanols per nm²: first SiH₃(NiPr₂) binds at O–H and loses NiPr₂ as HNiPr₂; and in this step O₃ enters the grafted atom's bond to H", "equation": "O–SiH₃* + O₃ → O–SiH₂(OOOH)*", "notation": "A star marks what is bound to the surface. The atoms before a grafted atom count the surface's hydrogens that its ligands have taken, and it may be bonded to more. NiPr₂ is diisopropylamido.", "molecules": ["SiH₃(NiPr₂), (diisopropylamino)silane (DIPAS)", "O₃, ozone"], "structure_from": "r²SCAN+rVV10 in our DFT code relaxed it, after a search with a learned potential. In that functional the step's energy is -3.98 eV, where a negative one is downhill. That doesn't show that the step occurs, and the product may have lower forms.", "slab": "The slab was cut from the bulk crystal, with two sheets of tetrahedra. Its lowest layers are held at the bulk's places, and their cut bonds are capped with H. Its top was annealed with the learned potential PET-MAD-S 1.6, and r²SCAN+rVV10 then chose among several forms. Here its cell has 67 O, 33 Si and 18 H in all, on 1.63 nm², which makes 0.61 of the added species per nm².", "definition": "A binding energy is the energy that takes one electron out of that atom's core shell, with the other electrons relaxed and the nuclei held, as in the main line of an X-ray photoelectron spectrum (XPS). It counts from the clean face's vacuum level, with the substrate's own lines held where they are on the clean face, as spectra are aligned in practice. A measured spectrum counts from the sample's Fermi level, and so lies several eV lower, so it's the distances between the lines here, the substrate's included, that compare with one. A shift is this line less the other, so that a positive one is a higher binding energy. Its initial-state part is the change in the depth of the shell's Kohn–Sham level without a hole, and its final-state part is the rest, which is negative where the hole is better screened. Satellites, multiplets and vibrations are left out.", "method": "Plane-wave PAW DFT in VASP 6.6.1, in r²SCAN, HSE06 and PBEsol, all on that one structure, with a cutoff of 450 eV, real-space projectors, Gaussian smearing of 0.05 eV, the Γ point, and the Coulomb kernel cut off across the vacuum. The PAW files are O, Si_GW and H. Each energy is the difference of two self-consistent total energies, with and without the hole (ΔSCF). The hole is spherical and has no spin, and the rest of the core is frozen. The runs have no spin. The electron leaves the slab. Our own classical correction turns the thin slab, with a hole in every cell, into a thick solid with one hole. It treats the hole as a charge in a layered dielectric (after Komsa and Pasquarello, Phys. Rev. Lett. 110, 095505, 2013), whose permittivity is the slab's own answer to a field in r²SCAN. With a hole the bands' fillings are held, with few or no empty bands, so VASP's warnings of too few bands and of their order are expected. The energy is minimised until a step gains under 3 meV, or for at most 16 steps (twice, if those still gain over 30), in PBEsol from the ground state's orbitals, and then in each other functional from the last one's. That aims at the state which grows out of the ground state, though where the hole pulls an empty level down, electrons can drift into it. Charges are Bader's, from critic2, and count the hole's own. They're only a rough guide to a shift, since a hole makes its atom's basin swell, and the border between two atoms of one element moves easily. So a species' gain of Bader electrons overstates what the hole draws from the slab, most of all where its atom is bonded to the surface. A bond here is a distance within about 0.4 Å of the sum of two covalent radii. For H that is 0.3 Å, so a line's fragment may be named without an H that bridges to the surface.", "scale": "The calculation gives only differences, so each functional is made to match one measured line of each element, which no shift depends on: Si 2p3/2 at 107.1 eV in SiH4 gas (our estimate from the 107.3 eV that Ozaki et al., 2016 give for Si 2p, which we take for the doublet's centre); O 1s at 539.9 eV in H2O gas (as given by Ozaki et al., 2016).", "known_errors": "Our lab check was on OH, water and small molecules on oxides, half of them on TiO₂. r²SCAN missed 14 measured shifts between two lines of one element in one sample by 0.30 eV on average, or 11% of their mean size (HSE06 by 0.31 eV and PBEsol by 0.29 eV), and by 1.1 at most, and had the right sign in 14 of the 14 of 0.2 eV or more. It missed 4 distances between lines of unlike elements by 0.34 eV on average, or 0.16% (HSE06 by 0.26 eV and PBEsol by 0.53 eV), and by 0.5 at most. That met our own marks. It had no case like this one, with such a species on this sort of substrate, so these values' errors may be larger. On the molecules by which we chose the PAW files, r²SCAN's shifts differed on average from those of all-electron PySCF, whose whole core relaxes, by 0.18 eV for Si (7%; 6 molecules; 0.11 eV in the final-state part alone) and 0.03 eV for O (2%; 8 molecules; 0.05 eV in the final-state part alone). In tests on a few insulators and semiconductors, a line moved by 0.03 eV on average and 0.16 at most with the holes twice as far apart, at the same coverage (21 holes, in PBEsol); by 0.03 eV on average and 0.10 at most with a thicker slab (9 holes, in PBEsol); by 0.01 eV on average and 0.08 at most with a finer k-mesh (15 holes, in PBEsol); by 0.03 eV on average and 0.13 at most with a cutoff of 600 eV and exact projectors (9 holes, in r²SCAN). Between our thin slabs of one compound, the distance of the substrate's own lines from each other varies by up to about 0.4 eV (0.7 in SrTiO₃). No shift of a surface species from a free molecule was checked against measurements, and such a one also has the error of the face's vacuum level. The lines are for this coverage, and include the field of the species in the other cells. In three PBEsol tests outside metals, a quarter of the coverage moved a line by 0.14 to 0.37 eV, or 14 to 27% of the species' change to the vacuum level. A line also depends on its structure: bonds 0.02 Å shorter moved one molecule's Hf 4f by 0.22 eV.", "substrate": {"about": "Its own lines are of a hole on one atom near the clean slab's middle, which is only 4 Å under its outermost atoms, moved by their initial-state shifts to the mean of that element's atoms there.", "binding_energy_eV": {"Si 2p3/2": {"r²SCAN": 108.64, "HSE06": 108.69, "PBEsol": 108.4}, "O 1s": {"r²SCAN": 537.97, "HSE06": 537.95, "PBEsol": 537.94}}, "electronic_permittivity_in_the_slab's_middle_in_r²SCAN": 2.2, "change_of_the_vacuum_level_from_the_clean_face's_in_r²SCAN_eV": 0.17}, "lines": [{"line": "Si 2p3/2", "atom": "Si1", "which_is": "Si in H3O3Si, bonded to 2 H and O, and to O of the surface", "atoms_like_it_with_itself": 1, "bond_lengths_ang": {"H": [1.47, 1.48], "O": [1.67], "surface O": [1.63]}, "height_over_the_clean_face's_outermost_heavy_atom_ang": 1.2, "binding_energy_eV": {"r²SCAN": 107.82, "HSE06": 107.89, "PBEsol": 107.66}, "shifts": [{"from": "the substrate's own line", "eV": {"r²SCAN": -0.82, "HSE06": -0.8, "PBEsol": -0.74}, "initial-state_part_in_r²SCAN_eV": -0.85, "final-state_part_in_r²SCAN_eV": 0.03}, {"from": "free SiH3(NiPr2)'s Si bonded to 3 H and N", "eV": {"r²SCAN": 1.41, "HSE06": 1.45, "PBEsol": 1.28}, "initial-state_part_in_r²SCAN_eV": 1.69, "final-state_part_in_r²SCAN_eV": -0.28}], "in_r²SCAN": {"bader_charge_without_and_with_the_hole_e": [2.92, 2.54], "species'_gain_of_bader_electrons_with_the_hole": 0.23, "correction_for_the_hole's_images_already_included_eV": 2.18}}, {"line": "O 1s", "atom": "O2", "which_is": "O in H3O3Si, bonded to H and O", "atoms_like_it_with_itself": 1, "bond_lengths_ang": {"H": [0.98], "O": [1.42]}, "hydrogen_bonds": ["accepted from O, 1.90 Å from the H", "donated to O, 1.87 Å from the H"], "height_over_the_clean_face's_outermost_heavy_atom_ang": 1.4, "doubt": "Its energy was slow to settle, probably as electrons drifted into a level that the hole pulls down. So every functional's value may include some or all of that transfer, and a measured line may be split, or lie higher. ", "binding_energy_eV": {"r²SCAN": 539.66, "HSE06": 539.76, "PBEsol": 539.62}, "shifts": [{"from": "the substrate's own line", "eV": {"r²SCAN": 1.69, "HSE06": 1.8, "PBEsol": 1.68}, "initial-state_part_in_r²SCAN_eV": 1.7, "final-state_part_in_r²SCAN_eV": -0.01}, {"from": "free O3's O bonded to O", "eV": {"r²SCAN": -2.09, "HSE06": -2.0, "PBEsol": -2.15}, "initial-state_part_in_r²SCAN_eV": -0.88, "final-state_part_in_r²SCAN_eV": -1.21}], "in_r²SCAN": {"bader_charge_without_and_with_the_hole_e": [-0.61, -0.37], "species'_gain_of_bader_electrons_with_the_hole": 0.11, "correction_for_the_hole's_images_already_included_eV": 2.21}}, {"line": "O 1s", "atom": "O3", "which_is": "O in H3O3Si, bonded to O and Si", "atoms_like_it_with_itself": 1, "bond_lengths_ang": {"O": [1.47], "Si": [1.67]}, "height_over_the_clean_face's_outermost_heavy_atom_ang": 2.0, "binding_energy_eV": {"r²SCAN": 538.82, "HSE06": 538.94, "PBEsol": 538.81}, "shifts": [{"from": "the substrate's own line", "eV": {"r²SCAN": 0.85, "HSE06": 0.98, "PBEsol": 0.87}, "initial-state_part_in_r²SCAN_eV": 1.17, "final-state_part_in_r²SCAN_eV": -0.32}, {"from": "free O3's O bonded to O", "eV": {"r²SCAN": -2.93, "HSE06": -2.82, "PBEsol": -2.96}, "initial-state_part_in_r²SCAN_eV": -1.42, "final-state_part_in_r²SCAN_eV": -1.51}], "in_r²SCAN": {"bader_charge_without_and_with_the_hole_e": [-0.82, -0.46], "species'_gain_of_bader_electrons_with_the_hole": 0.11, "correction_for_the_hole's_images_already_included_eV": 2.24}}, {"line": "O 1s", "atom": "O4", "which_is": "O in H3O3Si, bonded to 2 O", "atoms_like_it_with_itself": 1, "bond_lengths_ang": {"O": [1.42, 1.47]}, "height_over_the_clean_face's_outermost_heavy_atom_ang": 2.4, "doubt": "Its energy was slow to settle, probably as electrons drifted into a level that the hole pulls down. So every functional's value may include some or all of that transfer, and a measured line may be split, or lie higher. ", "binding_energy_eV": {"r²SCAN": 541.06, "HSE06": 541.18, "PBEsol": 541.06}, "shifts": [{"from": "the substrate's own line", "eV": {"r²SCAN": 3.08, "HSE06": 3.22, "PBEsol": 3.12}, "initial-state_part_in_r²SCAN_eV": 3.21, "final-state_part_in_r²SCAN_eV": -0.13}, {"from": "free O3's O bonded to 2 O", "eV": {"r²SCAN": -6.24, "HSE06": -6.35, "PBEsol": -6.19}, "initial-state_part_in_r²SCAN_eV": -4.39, "final-state_part_in_r²SCAN_eV": -1.85}], "in_r²SCAN": {"bader_charge_without_and_with_the_hole_e": [-0.04, 0.05], "species'_gain_of_bader_electrons_with_the_hole": 0.11, "correction_for_the_hole's_images_already_included_eV": 2.23}}, {"line": "O 1s", "atom": "O5", "which_is": "surface O bonded to Si, and to Si of the species", "atoms_like_it_with_itself": 1, "bond_lengths_ang": {"Si": [1.62], "species Si": [1.63]}, "height_over_the_clean_face's_outermost_heavy_atom_ang": -0.3, "binding_energy_eV": {"r²SCAN": 538.08, "HSE06": 538.04, "PBEsol": 538.05}, "shifts": [{"from": "the substrate's own line", "eV": {"r²SCAN": 0.11, "HSE06": 0.09, "PBEsol": 0.11}, "initial-state_part_in_r²SCAN_eV": 0.1, "final-state_part_in_r²SCAN_eV": 0.01}], "in_r²SCAN": {"bader_charge_without_and_with_the_hole_e": [-1.63, -0.92], "correction_for_the_hole's_images_already_included_eV": 2.06}}], "agreement_of_the_functionals": {"shifts_whose_sign_they_agree_on": 8, "shifts_whose_sign_they_disagree_on": 0, "other_shifts_within_0.1_eV_of_zero_in_one_or_more": 1, "their_mean_span": "0.13 eV, or 6% of the shifts' mean size"}, "clean_face's_top_atoms'_binding_energies_in_r²SCAN_eV": ["O bonded to H and Si, 0.3 Å deep: 538.52", "Si bonded to 4 O, 1.4 Å deep: 108.74", "O bonded to 2 Si, 1.3 Å deep: 538.13", "Si bonded to 4 O, 1.8 Å deep: 108.64", "O bonded to 2 Si, 1.9 Å deep: 538.04", "Si bonded to 4 O, 2.3 Å deep: 108.73", "O bonded to 2 Si, 2.9 Å deep: 537.98", "Si bonded to 4 O, 2.9 Å deep: 108.63"], "structure": {"about": "In Å, with z along the outward normal. The atoms with lines are numbered, and the rest of the species and the slab's nearest atoms follow.", "cell_ang": [[12.857, 0.0, 0.0], [-2.052, 12.692, 0.0], [0.0, 0.0, 21.0]], "atoms": ["Si1 0.00 0.00 0.00", "O2 2.35 2.24 0.21", "O3 0.26 1.42 0.83", "O4 1.68 1.47 1.20", "O5 0.69 0.11 -1.47", "H 2.82 1.55 -0.30", "H 0.60 -1.13 0.73", "H -1.47 -0.05 -0.11", "Si 0.60 -0.46 -2.99", "O 4.18 0.58 -1.14", "H 0.99 3.27 -0.63", "H 4.27 -0.38 -1.05", "O 1.18 0.67 -3.98", "O 1.47 -1.81 -3.10", "O -0.91 -0.88 -3.37", "O 3.18 2.12 -2.97", "Si 4.48 1.24 -2.61", "O 0.35 3.80 -1.13", "O -3.41 -1.01 -2.52", "O -2.22 1.33 -3.09", "Si 1.97 2.08 -4.04", "H -1.88 3.38 -1.16", "Si -2.38 -0.22 -3.50"]}, "run_times": ["the ground state of a slab in VASP, in PBEsol and then r²SCAN and then HSE06, with its answer to a field (118 atoms): 977 s on 16 vCPUs (AMD EPYC).", "a core hole of a slab in VASP, in PBEsol and then r²SCAN and then HSE06, 5 runs (118 atoms): 703 to 1,083 s each on 16 vCPUs (AMD EPYC, Intel Xeon)."]}